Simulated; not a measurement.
{"material": "Pt(111) on InTaO₄(−111) (wolframite structure)", "family": "metal films on oxides and halides", "design": {"metal": "Pt(111)", "substrate": "InTaO4(-111)"}, "interface": "Pt(111) on InTaO₄(−111) (wolframite structure)", "metal_structure": "fcc", "model": "A clean film on a clean face, at 0 K. It is strained to a common cell with at least six of its atoms to a layer, and never to a smaller one or a multiple of that, even where the two lattices match, so it usually meets the face at many different sites. The work of adhesion is the work to part them, or twice the metal's surface energy if that is less. The contact angle follows from it by the Young–Dupré equation.", "method": "r²SCAN+rVV10 with PAW at 450 eV, in the DFT code. The learned potential PET-MAD searched for the face's reconstruction and the film's placing, and DFT relaxed the lowest that it found, with the ceramic's lower half held and the film's outer layers rigid. There is no dipole correction. Each material's crystal and surface energy, and an insulator's band edges, were calculated once beforehand, and aren't among this design's timed runs.", "check_against_measurements": {"summary": "The work of adhesion was compared with published wetting, mostly read at second hand (Harding 1970, Ogino 1973, Li 1992, Gladkikh 2015, and others). Nearly all is of liquid drops, whose works were divided by 0.78, the median ratio of the liquids' measured tensions to the calculated surface energies. On 46 pairs, changes were 0.73 J/m² off, against 0.84 for predicting none, but changes of substrate alone were no better than predicting none, and Fe, Co and Ni on silica came out about 1 J/m² too low. So the least change is supported only for a change of metal. A single contact angle, fitted to all pairs, does better, at 0.60. Pairs that reacted in the laboratory were left out, though some are allowed here, such as Ti on MgO. The angle was not scored, and the height and the barrier are unchecked. Three pairs that were found later, on Y₂O₃ and BaTiO₃, were missed by 0.4 to 0.6 J/m², and leave those figures nearly as they are. Only 16 of the listed crystals were compared, so the rest are unchecked, as are films of Sb, Bi and compounds.", "properties": {"work of adhesion": {"bar": "missed, with an error in a change of 0.73 J/m² where at most 0.45 was allowed, and 73% of signs right where 80% were needed", "least_change_taken_as_resolved": "0.8 J/m²"}}, "failed": {"a work of adhesion's change between two substrates": "an error in a change of 0.68 J/m², against a bar of 0.45 and 0.60 for predicting no change"}}, "known_limit": "The work to part is the strained film's, while the metal's surface energy is the unstrained one. The contact angle, the cap on the work of adhesion and any interface energy therefore mix the two, and may be biased where the strain changes the film's area by over 5%, as it does in this cell. The size of that bias wasn't calculated.", "warnings": ["There is no Hubbard U, and no spin unless the metal is a magnet, so electrons that pass to the oxide's cations are poorly described."], "work_of_adhesion_J_per_m2": 1.32, "work_to_part_J_per_m2": 1.32, "work_to_part_before_sides_relax_J_per_m2": 2.07, "work_to_part_by_PET_MAD_J_per_m2": 0.81, "contact_angle_degrees": 112, "metal_surface_energy_J_per_m2": 2.1, "ceramic_surface_energy_mean_of_both_faces_J_per_m2": 1.31, "first_layer_above_highest_ceramic_atom_angstrom": 1.83, "first_layer_to_nearest_ceramic_atom": {"Pt–O": {"least_angstrom": 2.02, "mean_angstrom": 2.62}, "Pt–Ta": {"least_angstrom": 2.68, "mean_angstrom": 3.6}, "Pt–In": {"least_angstrom": 2.74, "mean_angstrom": 3.4}}, "in_the_top_angstrom_of_a_cell_of_the_bare_face": "5 O, 1 In and 1 Ta", "area_angstrom2": 142.2, "film_principal_strains": [0.047, 0.0179], "angle_as_laid_between_film_shortest_in_plane_bond_and_face_shortest_repeat_degrees": 13.5, "k_mesh": [4, 2, 1], "electron_barrier_with_HSE06_edges_eV": 2.68, "ceramic_HSE06_gap_on_its_mesh_eV": 5.46, "barrier_range_over_the_middle_atoms_eV": 0.77, "barrier_definition": "The bulk's HSE06 conduction edge, lined up on the electrostatic potential at the slab's middle atoms, less the slab's r²SCAN+rVV10 Fermi level. The range is the span of those atoms' line-ups. That span is between single sites of a thin, relaxed slab, and isn't the mean's error. In 173 test designs the innermost atoms alone moved the mean by at most about 0.25 eV.", "bulk_HSE06_and_r2SCAN_edges_seconds_on_16_CPUs": 35, "crystals": ["InTaO₄ is indexed in P2/c, with a = 4.831 Å, b = 5.777 Å, c = 5.155 Å, β = 91.3°, as DFT relaxed it. It started from the Crystallography Open Database's entry 4329321, which PET-MAD relaxed first."], "structure_relaxed_by_PET_MAD": {"cell_angstrom": [[3.261, 6.789, 0.0], [-17.693, 6.789, 0.0], [0.0, 0.0, 27.735]], "elements": ["O", "O", "O", "O", "O", "O", "O", "O", "O", "Ta", "Ta", "Ta", "In", "In", "In", "O", "O", "O", "O", "O", "O", "In", "In", "In", "Ta", "Ta", "Ta", "O", "O", "O", "O", "O", "O", "O", "O", "O", "O", "O", "O", "O", "O", "O", "O", "O", "O", "Ta", "Ta", "Ta", "In", "In", "In", "O", "O", "O", "O", "O", "O", "In", "In", "In", "Ta", "Ta", "Ta", "O", "O", "O", "O", "O", "O", "O", "O", "O", "O", "O", "O", "O", "O", "O", "O", "O", "O", "Ta", "Ta", "Ta", "In", "In", "In", "O", "O", "O", "O", "O", "O", "In", "In", "In", "Ta", "Ta", "Ta", "O", "O", "O", "O", "O", "O", "O", "O", "O", "Pt", "Pt", "Pt", "Pt", "Pt", "Pt", "Pt", "Pt", "Pt", "Pt", "Pt", "Pt", "Pt", "Pt", "Pt", "Pt", "Pt", "Pt", "Pt", "Pt", "Pt", "Pt", "Pt", "Pt", "Pt", "Pt", "Pt", "Pt", "Pt", "Pt", "Pt", "Pt", "Pt", "Pt", "Pt", "Pt", "Pt", "Pt", "Pt", "Pt", "Pt", "Pt", "Pt", "Pt", "Pt", "Pt", "Pt", "Pt", "Pt", "Pt", "Pt", "Pt", "Pt", "Pt", "Pt", "Pt", "Pt", "Pt", "Pt", "Pt", "Pt", "Pt", "Pt", "Pt", "Pt", "Pt", "Pt", "Pt", "Pt", "Pt", "Pt", "Pt", "Pt", "Pt", "Pt", "Pt", "Pt", "Pt", "Pt", "Pt"], "positions_angstrom": [[-4.501, 6.202, 5.5], [2.484, 6.202, 5.5], [-11.485, 6.202, 5.5], [-8.785, 6.276, 5.596], [-1.801, 6.276, 5.596], [-15.77, 6.276, 5.596], [-6.409, 8.324, 5.775], [-2.686, 1.535, 5.775], [-13.394, 8.324, 5.775], [-10.026, 5.149, 6.405], [-3.041, 5.149, 6.405], [-13.749, 11.937, 6.405], [-8.397, 8.243, 6.328], [-1.413, 8.243, 6.328], [-15.382, 8.243, 6.328], [-3.498, 8.785, 6.345], [0.225, 1.997, 6.345], [-10.483, 8.785, 6.345], [-8.206, 10.464, 6.33], [-4.482, 3.676, 6.33], [-15.19, 10.464, 6.33], [-6.489, 4.12, 6.86], [0.495, 4.12, 6.86], [-10.213, 10.909, 6.86], [-5.012, 7.585, 6.675], [-1.288, 0.797, 6.675], [-11.996, 7.585, 6.675], [-8.604, 4.07, 7.223], [-1.62, 4.07, 7.223], [-12.328, 10.859, 7.223], [-6.317, 6.115, 7.552], [0.668, 6.115, 7.552], [-13.301, 6.115, 7.552], [-10.498, 6.26, 7.814], [-3.514, 6.26, 7.814], [-14.222, 13.048, 7.814], [-8.175, 8.063, 8.457], [-1.19, 8.063, 8.457], [-15.159, 8.063, 8.457], [-5.382, 8.167, 8.598], [-1.658, 1.378, 8.598], [-12.366, 8.167, 8.598], [-6.291, 3.434, 8.888], [0.694, 3.434, 8.888], [-10.014, 10.223, 8.888], [-6.748, 6.75, 9.385], [0.236, 6.75, 9.385], [-13.732, 6.75, 9.385], [-8.378, 3.337, 9.397], [-1.394, 3.337, 9.397], [-12.102, 10.125, 9.397], [-7.201, 10.619, 9.545], [-3.477, 3.83, 9.545], [-14.186, 10.619, 9.545], [-8.157, 5.528, 9.686], [-1.172, 5.528, 9.686], [-11.88, 12.317, 9.686], [-10.301, 5.995, 9.889], [-3.302, 5.998, 9.895], [-14.008, 12.796, 9.888], [-8.603, 9.388, 9.849], [-4.873, 2.598, 9.841], [-15.579, 9.389, 9.85], [-5.381, 5.937, 10.421], [1.605, 5.95, 10.415], [-12.369, 5.936, 10.406], [-10.018, 7.974, 10.582], [-3.052, 7.99, 10.583], [-17.003, 7.988, 10.606], [-7.229, 8.102, 10.792], [-0.278, 8.074, 10.796], [-14.229, 8.084, 10.806], [-4.884, 10.015, 11.466], [-1.208, 3.141, 11.506], [-11.87, 9.924, 11.476], [-9.095, 10.034, 11.669], [-5.338, 3.236, 11.673], [-16.071, 10.054, 11.657], [-10.028, 5.406, 12.016], [-3.047, 5.323, 11.994], [-13.765, 12.128, 11.972], [-3.459, 8.6, 12.389], [0.233, 1.826, 12.398], [-10.463, 8.551, 12.392], [-5.124, 5.164, 12.669], [1.867, 5.159, 12.662], [-12.109, 5.109, 12.714], [-7.22, 5.788, 12.723], [-0.262, 5.663, 12.703], [-14.238, 5.657, 12.676], [-4.933, 7.469, 12.711], [-1.209, 0.642, 12.736], [-11.886, 7.35, 12.745], [-6.987, 7.942, 12.906], [-0.076, 7.798, 12.894], [-13.996, 7.825, 12.909], [-8.616, 4.46, 12.827], [-1.698, 4.377, 12.9], [-12.401, 11.17, 12.848], [-9.033, 7.951, 13.46], [-2.186, 7.717, 13.434], [-16.09, 7.826, 13.434], [-6.657, 9.974, 13.559], [-3.038, 2.99, 13.568], [-13.778, 9.874, 13.532], [-7.107, 3.257, 13.664], [-0.075, 3.252, 13.713], [-11.0, 9.875, 13.732], [-3.766, 2.669, 15.526], [-4.81, 5.223, 15.38], [-7.719, 5.785, 15.585], [-10.549, 6.523, 15.626], [-13.373, 7.145, 15.582], [-16.163, 7.733, 15.552], [-1.172, 1.635, 15.727], [-2.906, 7.306, 15.495], [-5.776, 7.776, 15.626], [-8.533, 8.488, 15.614], [-11.206, 9.294, 15.674], [-14.101, 9.889, 15.565], [-17.027, 10.617, 15.586], [-2.002, 4.733, 15.581], [-6.752, 3.221, 15.648], [-9.723, 3.815, 15.541], [-12.399, 4.601, 15.433], [-12.171, 11.907, 15.55], [-15.002, 12.486, 15.347], [0.026, 6.616, 15.577], [-2.81, 1.33, 17.827], [-3.595, 4.124, 17.809], [-6.36, 4.749, 17.798], [-9.261, 5.298, 17.756], [-12.079, 6.065, 17.82], [-14.905, 6.753, 17.803], [-17.654, 7.354, 17.809], [-1.548, 6.146, 17.822], [-4.292, 6.808, 17.728], [-7.244, 7.41, 17.834], [-10.086, 8.108, 17.834], [-12.834, 8.796, 17.778], [-15.658, 9.44, 17.752], [-0.826, 3.369, 17.822], [-5.535, 2.077, 17.71], [-5.157, 9.441, 17.782], [-8.042, 10.103, 17.77], [-10.8, 10.893, 17.802], [-13.68, 11.468, 17.781], [-16.455, 12.107, 17.748], [-1.582, 0.202, 19.969], [-2.373, 2.918, 19.969], [-5.19, 3.596, 19.969], [-8.007, 4.275, 19.969], [-10.824, 4.954, 19.969], [-13.641, 5.633, 19.969], [-16.458, 6.312, 19.969], [-0.347, 4.954, 19.969], [-3.164, 5.633, 19.969], [-5.981, 6.312, 19.969], [-8.798, 6.991, 19.969], [-11.615, 7.67, 19.969], [-14.432, 8.348, 19.969], [-17.249, 9.027, 19.969], [-1.138, 7.67, 19.969], [-3.955, 8.348, 19.969], [-6.772, 9.027, 19.969], [-9.589, 9.706, 19.969], [-12.406, 10.385, 19.969], [-15.223, 11.064, 19.969], [-3.988, 2.465, 22.235], [-4.779, 5.18, 22.235], [-7.596, 5.859, 22.235], [-10.413, 6.538, 22.235], [-13.23, 7.217, 22.235], [-16.046, 7.896, 22.235], [-1.171, 1.786, 22.235], [-2.753, 7.217, 22.235], [-5.57, 7.896, 22.235], [-8.387, 8.575, 22.235], [-11.204, 9.254, 22.235], [-14.02, 9.932, 22.235], [-16.838, 10.611, 22.235], [-1.962, 4.502, 22.235], [-6.805, 3.144, 22.235], [-9.622, 3.823, 22.235], [-12.438, 4.502, 22.235], [-11.995, 11.969, 22.235], [-14.812, 12.648, 22.235], [0.064, 6.538, 22.235]]}, "structure_relaxed_by_DFT": {"cell_angstrom": [[3.261, 6.789, 0.0], [-17.693, 6.789, 0.0], [0.0, 0.0, 27.735]], "elements": ["O", "O", "O", "O", "O", "O", "O", "O", "O", "Ta", "Ta", "Ta", "In", "In", "In", "O", "O", "O", "O", "O", "O", "In", "In", "In", "Ta", "Ta", "Ta", "O", "O", "O", "O", "O", "O", "O", "O", "O", "O", "O", "O", "O", "O", "O", "O", "O", "O", "Ta", "Ta", "Ta", "In", "In", "In", "O", "O", "O", "O", "O", "O", "In", "In", "In", "Ta", "Ta", "Ta", "O", "O", "O", "O", "O", "O", "O", "O", "O", "O", "O", "O", "O", "O", "O", "O", "O", "O", "Ta", "Ta", "Ta", "In", "In", "In", "O", "O", "O", "O", "O", "O", "In", "In", "In", "Ta", "Ta", "Ta", "O", "O", "O", "O", "O", "O", "O", "O", "O", "Pt", "Pt", "Pt", "Pt", "Pt", "Pt", "Pt", "Pt", "Pt", "Pt", "Pt", "Pt", "Pt", "Pt", "Pt", "Pt", "Pt", "Pt", "Pt", "Pt", "Pt", "Pt", "Pt", "Pt", "Pt", "Pt", "Pt", "Pt", "Pt", "Pt", "Pt", "Pt", "Pt", "Pt", "Pt", "Pt", "Pt", "Pt", "Pt", "Pt", "Pt", "Pt", "Pt", "Pt", "Pt", "Pt", "Pt", "Pt", "Pt", "Pt", "Pt", "Pt", "Pt", "Pt", "Pt", "Pt", "Pt", "Pt", "Pt", "Pt", "Pt", "Pt", "Pt", "Pt", "Pt", "Pt", "Pt", "Pt", "Pt", "Pt", "Pt", "Pt", "Pt", "Pt", "Pt", "Pt", "Pt", "Pt", "Pt", "Pt"], "positions_angstrom": [[-4.501, 6.202, 5.5], [2.484, 6.202, 5.5], [-11.485, 6.202, 5.5], [-8.785, 6.276, 5.596], [-1.801, 6.276, 5.596], [-15.77, 6.276, 5.596], [-6.409, 8.324, 5.775], [-2.686, 1.535, 5.775], [-13.394, 8.324, 5.775], [-10.026, 5.149, 6.405], [-3.041, 5.149, 6.405], [-13.749, 11.937, 6.405], [-8.397, 8.243, 6.328], [-1.413, 8.243, 6.328], [-15.382, 8.243, 6.328], [-3.498, 8.785, 6.345], [0.225, 1.997, 6.345], [-10.483, 8.785, 6.345], [-8.206, 10.464, 6.33], [-4.482, 3.676, 6.33], [-15.19, 10.464, 6.33], [-6.489, 4.12, 6.86], [0.495, 4.12, 6.86], [-10.213, 10.909, 6.86], [-5.012, 7.585, 6.675], [-1.288, 0.797, 6.675], [-11.996, 7.585, 6.675], [-8.604, 4.07, 7.223], [-1.62, 4.07, 7.223], [-12.328, 10.859, 7.223], [-6.317, 6.115, 7.552], [0.668, 6.115, 7.552], [-13.301, 6.115, 7.552], [-10.498, 6.26, 7.814], [-3.514, 6.26, 7.814], [-14.222, 13.048, 7.814], [-8.175, 8.063, 8.457], [-1.19, 8.063, 8.457], [-15.159, 8.063, 8.457], [-5.382, 8.167, 8.598], [-1.658, 1.378, 8.598], [-12.366, 8.167, 8.598], [-6.291, 3.434, 8.888], [0.694, 3.434, 8.888], [-10.014, 10.223, 8.888], [-6.748, 6.75, 9.385], [0.236, 6.75, 9.385], [-13.732, 6.75, 9.385], [-8.378, 3.337, 9.397], [-1.394, 3.337, 9.397], [-12.102, 10.125, 9.397], [-7.201, 10.619, 9.545], [-3.477, 3.83, 9.545], [-14.186, 10.619, 9.545], [-8.157, 5.528, 9.686], [-1.172, 5.528, 9.686], [-11.88, 12.317, 9.686], [-10.3, 5.988, 9.895], [-3.301, 5.992, 9.907], [-14.01, 12.78, 9.898], [-8.605, 9.391, 9.85], [-4.876, 2.6, 9.847], [-15.583, 9.39, 9.854], [-5.386, 5.934, 10.413], [1.601, 5.942, 10.4], [-12.37, 5.927, 10.388], [-10.015, 7.971, 10.563], [-3.049, 7.988, 10.575], [-17.0, 7.976, 10.586], [-7.228, 8.103, 10.786], [-0.28, 8.072, 10.792], [-14.227, 8.086, 10.795], [-4.894, 9.996, 11.456], [-1.209, 3.108, 11.494], [-11.867, 9.902, 11.467], [-9.099, 10.035, 11.661], [-5.352, 3.245, 11.67], [-16.091, 10.051, 11.653], [-10.035, 5.401, 12.01], [-3.06, 5.304, 11.993], [-13.775, 12.109, 11.973], [-3.453, 8.594, 12.383], [0.219, 1.802, 12.368], [-10.468, 8.541, 12.369], [-5.122, 5.172, 12.688], [1.874, 5.143, 12.685], [-12.113, 5.109, 12.722], [-7.223, 5.785, 12.73], [-0.261, 5.626, 12.676], [-14.238, 5.646, 12.633], [-4.926, 7.455, 12.7], [-1.214, 0.613, 12.719], [-11.883, 7.333, 12.718], [-6.974, 7.938, 12.897], [-0.081, 7.747, 12.89], [-13.996, 7.798, 12.9], [-8.616, 4.448, 12.81], [-1.71, 4.35, 12.9], [-12.398, 11.159, 12.85], [-9.02, 7.974, 13.451], [-2.186, 7.702, 13.423], [-16.092, 7.825, 13.407], [-6.674, 9.978, 13.529], [-3.053, 2.952, 13.521], [-13.8, 9.85, 13.49], [-7.132, 3.237, 13.65], [-0.128, 3.198, 13.707], [-11.03, 9.845, 13.697], [-3.721, 2.64, 15.494], [-4.827, 5.181, 15.408], [-7.76, 5.748, 15.543], [-10.594, 6.516, 15.604], [-13.369, 7.159, 15.578], [-16.123, 7.743, 15.519], [-1.137, 1.622, 15.687], [-2.926, 7.312, 15.49], [-5.817, 7.743, 15.596], [-8.561, 8.458, 15.557], [-11.211, 9.282, 15.648], [-14.083, 9.871, 15.529], [-17.032, 10.627, 15.537], [-2.011, 4.746, 15.536], [-6.781, 3.186, 15.634], [-9.786, 3.789, 15.51], [-12.458, 4.577, 15.437], [-12.159, 11.909, 15.509], [-14.967, 12.476, 15.36], [0.062, 6.617, 15.567], [-2.815, 1.356, 17.774], [-3.583, 4.122, 17.747], [-6.356, 4.751, 17.754], [-9.279, 5.301, 17.714], [-12.09, 6.073, 17.775], [-14.916, 6.745, 17.756], [-17.659, 7.323, 17.76], [-1.549, 6.169, 17.758], [-4.326, 6.791, 17.7], [-7.263, 7.401, 17.775], [-10.06, 8.097, 17.788], [-12.838, 8.798, 17.741], [-15.68, 9.431, 17.691], [-0.825, 3.391, 17.755], [-5.54, 2.067, 17.678], [-5.164, 9.444, 17.721], [-8.04, 10.106, 17.712], [-10.79, 10.893, 17.748], [-13.678, 11.457, 17.727], [-16.448, 12.108, 17.703], [-1.577, 0.214, 19.888], [-2.368, 2.929, 19.888], [-5.185, 3.608, 19.888], [-8.002, 4.287, 19.888], [-10.819, 4.966, 19.888], [-13.636, 5.645, 19.888], [-16.452, 6.324, 19.888], [-0.342, 4.966, 19.888], [-3.159, 5.645, 19.888], [-5.976, 6.324, 19.888], [-8.793, 7.002, 19.888], [-11.61, 7.681, 19.888], [-14.427, 8.36, 19.888], [-17.244, 9.039, 19.888], [-1.133, 7.681, 19.888], [-3.95, 8.36, 19.888], [-6.767, 9.039, 19.888], [-9.584, 9.718, 19.888], [-12.401, 10.397, 19.888], [-15.218, 11.075, 19.888], [-3.982, 2.477, 22.155], [-4.773, 5.192, 22.155], [-7.59, 5.871, 22.155], [-10.407, 6.55, 22.155], [-13.224, 7.229, 22.155], [-16.041, 7.907, 22.155], [-1.165, 1.798, 22.155], [-2.747, 7.229, 22.155], [-5.564, 7.907, 22.155], [-8.381, 8.586, 22.155], [-11.198, 9.265, 22.155], [-14.015, 9.944, 22.155], [-16.832, 10.623, 22.155], [-1.956, 4.513, 22.155], [-6.799, 3.156, 22.155], [-9.616, 3.834, 22.155], [-12.433, 4.513, 22.155], [-11.989, 11.981, 22.155], [-14.806, 12.659, 22.155], [0.07, 6.55, 22.155]]}, "run_times": ["search of a film's placings with PET-MAD (188 atoms): 154 s on 16 vCPUs (AMD EPYC).", "r²SCAN+rVV10 relaxation of a slab, 5 runs (80 to 188 atoms): 231 to 905 s each on 16 vCPUs (AMD EPYC, Intel Xeon).", "r²SCAN+rVV10 levels of a slab (188 atoms): 231 s on 16 vCPUs (AMD EPYC)."]}